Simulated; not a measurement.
{"formula": "Cu2Au6Ge", "space_group": "C2/m", "property": "Bader charges", "method": {"name": "r²SCAN, with Bader's analysis of the density", "program": "our DFT code", "known_error": "In our tests on over 100 crystals, our DFT code's and VASP's mean charges of an element differed by 0.01 e in the median, and by about 0.3 e at most, in perchlorates, where our DFT code's match a calculation with all the electrons."}, "notes": ["Sites are numbered by element in the order of the structure's list, and are given only where an element's atoms differ by 0.05 e or more.", "A Bader charge is not an oxidation state: in a salt it's usually smaller, and in an alloy it also counts how the atoms share the space.", "Our own script averages the atoms' charges, and gives any maximum of the density on a bond between two like atoms of a non-metal or metalloid to those atoms.", "Electrons between the atoms, as in an electride, count as an atom's unless the density has a maximum there.", "The values leave out spin–orbit coupling."], "structure": {"cell": {"a": 8.79, "b": 4.136, "c": 8.35, "beta": 105.27}, "sites": [["Cu", "4i", 0.3227, 0, 0.7656], ["Au", "4i", 0.002, 0, 0.3209], ["Au", "4i", 0.3331, 0, 0.443], ["Au", "4i", 0.3387, 0, 0.1007], ["Ge", "2a", 0, 0, 0]], "relaxed_in": "r²SCAN", "starting_structure": "a calculated one from the Alexandria database"}, "values": {"mean_charges_e": {"Cu": 0.4, "Au": -0.21, "Ge": 0.47}, "charges_of_unlike_sites_e": {"Au1": -0.2, "Au2": -0.13, "Au3": -0.31}, "mean_basin_volumes_Å3": {"Cu": 11.6, "Au": 18.1, "Ge": 14.4}}, "ground_state": {"method": "r²SCAN", "program": "our DFT code", "energy_above_hull_meV_per_atom": 77, "magnetic_order": "none"}, "run_times": {"this_property": ["Our DFT code, r²SCAN single point with Bader charges (9 atoms, 576 k-points): 11 s on 16 vCPUs (Intel Xeon)."]}}